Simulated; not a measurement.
{"series": "Core levels of the products of the adsorption of MoF6 on β-Ga₂O₃(010)", "what_changes": "how the surface is ended", "about": "These values are gathered from the members' own records, and the series may have further members that aren't given here. A pair of members is compared in the methods that have both. The methods disagree on it if two put it in opposite orders, each by more than any stated margin, and it's otherwise too close to tell if one is within that margin. Signs are counted likewise. A percentage is null where the mean size is within the margin. Agreement between methods doesn't show that they're right.", "quantities": [{"quantity": "F 1s binding energy from the clean face's vacuum level, in eV", "methods_and_checks": ["Plane-wave PAW DFT in VASP 6.6.1, as the difference of total energies with and without a core hole, corrected on a surface for the hole's periodic images. Each functional takes the same structure, which r²SCAN+rVV10 in our DFT code relaxed, mostly from a learned potential's proposal. Each element's binding energies are tied to one measured line, so the functionals' agreement on their size shows little, and it's their changes between members that test them. The runs have a frozen core, and on our test molecules r²SCAN's 2p shifts of Al, Si, P and S were on average 6 to 7% larger than all-electron PySCF's, by up to 0.6 eV, and some metals' were off by as large a share or more. A small shift whose initial- and final-state parts nearly cancel can be off by a larger one. A member with unlike atoms of an element gives the sort that its note names. Unless the quantity names an element, that atom can be of another element from one member to the next, as the one that binds comes first. Outside metals each face has its own zero, its vacuum level, so a change of binding energy between faces includes that of their potentials, and spectra wouldn't show it as it stands. Members can differ in their site and coverage, and their own records have the known errors."], "members": [{"member": "bare β-Ga₂O₃(010)", "note": "1s of F, bonded to 2 Ga of the surface; its sort is unchecked against measurements", "r²SCAN": 691.26, "HSE06": 691.19, "PBEsol": 691.2}, {"member": "hydroxylated β-Ga₂O₃(010), with 5.8 terminal OH and 5.8 bridging OH per nm²", "note": "1s of F in F6Mo, bonded to Mo, and to Ga of the surface; its sort is unchecked against measurements", "r²SCAN": 689.69, "HSE06": 689.69, "PBEsol": 689.66}], "agreement": {"margin": 0.1, "all methods": {"on_each_member's_sign": {"agree": 2, "disagree": 0}, "on_each_pair's_order": {"agree": 1, "disagree": 0}}, "HSE06 against r²SCAN": {"on_each_member's_sign": {"agree": 2, "disagree": 0}, "on_each_pair's_order": {"agree": 1, "disagree": 0}, "mean_difference": -0.035, "mean_absolute_difference_as_percent_of_the_mean_size": 0.0, "mean_absolute_difference_in_changes_between_members_as_percent_of_their_mean_size": 4.5}, "PBEsol against r²SCAN": {"on_each_member's_sign": {"agree": 2, "disagree": 0}, "on_each_pair's_order": {"agree": 1, "disagree": 0}, "mean_difference": -0.045, "mean_absolute_difference_as_percent_of_the_mean_size": 0.0, "mean_absolute_difference_in_changes_between_members_as_percent_of_their_mean_size": 1.9}}}, {"quantity": "shift from free MoF6's F bonded to Mo, in eV", "methods_and_checks": ["Plane-wave PAW DFT in VASP 6.6.1, as the difference of total energies with and without a core hole, corrected on a surface for the hole's periodic images. Each functional takes the same structure, which r²SCAN+rVV10 in our DFT code relaxed, mostly from a learned potential's proposal. Each element's binding energies are tied to one measured line, so the functionals' agreement on their size shows little, and it's their changes between members that test them. The runs have a frozen core, and on our test molecules r²SCAN's 2p shifts of Al, Si, P and S were on average 6 to 7% larger than all-electron PySCF's, by up to 0.6 eV, and some metals' were off by as large a share or more. A small shift whose initial- and final-state parts nearly cancel can be off by a larger one. A member with unlike atoms of an element gives the sort that its note names. Unless the quantity names an element, that atom can be of another element from one member to the next, as the one that binds comes first. Outside metals each face has its own zero, its vacuum level, so a change of binding energy between faces includes that of their potentials, and spectra wouldn't show it as it stands. Members can differ in their site and coverage, and their own records have the known errors."], "members": [{"member": "bare β-Ga₂O₃(010)", "note": "1s of F, bonded to 2 Ga of the surface; counted from free MoF6's F bonded to Mo; its sort is unchecked against measurements", "r²SCAN": -1.88, "HSE06": -2.02, "PBEsol": -1.9}, {"member": "hydroxylated β-Ga₂O₃(010), with 5.8 terminal OH and 5.8 bridging OH per nm²", "note": "1s of F in F6Mo, bonded to Mo, and to Ga of the surface; counted from free MoF6's F bonded to Mo; its sort is unchecked against measurements", "r²SCAN": -3.45, "HSE06": -3.52, "PBEsol": -3.44}], "agreement": {"margin": 0.1, "all methods": {"on_each_member's_sign": {"agree": 2, "disagree": 0}, "on_each_pair's_order": {"agree": 1, "disagree": 0}}, "HSE06 against r²SCAN": {"on_each_member's_sign": {"agree": 2, "disagree": 0}, "on_each_pair's_order": {"agree": 1, "disagree": 0}, "mean_difference": -0.105, "mean_absolute_difference_as_percent_of_the_mean_size": 3.9, "mean_absolute_difference_in_changes_between_members_as_percent_of_their_mean_size": 4.5}, "PBEsol against r²SCAN": {"on_each_member's_sign": {"agree": 2, "disagree": 0}, "on_each_pair's_order": {"agree": 1, "disagree": 0}, "mean_difference": -0.005, "mean_absolute_difference_as_percent_of_the_mean_size": 0.6, "mean_absolute_difference_in_changes_between_members_as_percent_of_their_mean_size": 1.9}}}, {"quantity": "shift from the substrate's own line, of a surface atom that the species has changed, in eV", "methods_and_checks": ["Plane-wave PAW DFT in VASP 6.6.1, as the difference of total energies with and without a core hole, corrected on a surface for the hole's periodic images. Each functional takes the same structure, which r²SCAN+rVV10 in our DFT code relaxed, mostly from a learned potential's proposal. Each element's binding energies are tied to one measured line, so the functionals' agreement on their size shows little, and it's their changes between members that test them. The runs have a frozen core, and on our test molecules r²SCAN's 2p shifts of Al, Si, P and S were on average 6 to 7% larger than all-electron PySCF's, by up to 0.6 eV, and some metals' were off by as large a share or more. A small shift whose initial- and final-state parts nearly cancel can be off by a larger one. A member with unlike atoms of an element gives the sort that its note names. Unless the quantity names an element, that atom can be of another element from one member to the next, as the one that binds comes first. Outside metals each face has its own zero, its vacuum level, so a change of binding energy between faces includes that of their potentials, and spectra wouldn't show it as it stands. Members can differ in their site and coverage, and their own records have the known errors."], "members": [{"member": "bare β-Ga₂O₃(010)", "note": "2p3/2 of surface Ga bonded to 3 O, and to F of the species; the mean of 1 at -0.49 and 2 at 0.25 in r²SCAN; its sort is unchecked against measurements", "r²SCAN": 0.01, "HSE06": 0.01, "PBEsol": 0.03}, {"member": "hydroxylated β-Ga₂O₃(010), with 5.8 terminal OH and 5.8 bridging OH per nm²", "note": "2p3/2 of surface Ga bonded to 3 O, and to 2 F of the species; its sort is unchecked against measurements", "r²SCAN": 0.41, "HSE06": 0.43, "PBEsol": 0.39}], "agreement": {"margin": 0.1, "all methods": {"on_each_member's_sign": {"agree": 1, "disagree": 0, "too_close_to_tell": 1}, "on_each_pair's_order": {"agree": 1, "disagree": 0}}, "HSE06 against r²SCAN": {"on_each_member's_sign": {"agree": 1, "disagree": 0, "too_close_to_tell": 1}, "on_each_pair's_order": {"agree": 1, "disagree": 0}, "mean_difference": 0.01, "mean_absolute_difference_as_percent_of_the_mean_size": 4.8, "mean_absolute_difference_in_changes_between_members_as_percent_of_their_mean_size": 5.0}, "PBEsol against r²SCAN": {"on_each_member's_sign": {"agree": 1, "disagree": 0, "too_close_to_tell": 1}, "on_each_pair's_order": {"agree": 1, "disagree": 0}, "mean_difference": 0.0, "mean_absolute_difference_as_percent_of_the_mean_size": 9.5, "mean_absolute_difference_in_changes_between_members_as_percent_of_their_mean_size": 10.0}}}]}